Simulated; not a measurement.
{"formula": "Ti5Cr7", "space_group": "P-3m1", "property": "orbital make-up of the electronic states", "method": {"name": "r²SCAN, with Löwdin's projections of the states", "program": "our DFT code", "known_error": "In our tests on 61 crystals, our DFT code and VASP agreed within 0.05 eV on a centre and 1 point on a share nine times in ten, but another choice of orbitals often changes a share by 10 to 60% of itself, and typically moves a centre by 0.1 eV, or by 0.3 for an early metal's d and 0.7 for a metal's p."}, "notes": ["Our DFT code projects the states on free atoms' orbitals, made orthogonal by Löwdin's method, and our own script averages over energy, so counts and shares are approximate.", "A shell's centre is the mean energy of the middle 80% of its filled states, over all its element's atoms, and its marks are the means around their 10% and 90% points. Its count includes its share of the bonds, so a formally empty shell has one too.", "Energies are from the Fermi level, and states are counted down to −17 eV. A shell may have gaps between its marks, so its centre is a mean and needn't be a level. Weight in a distant band can pull a mark far out, and the centre too.", "Densities of states are of both spins, and are converged to about 5%, except beside narrow peaks and in dips. Those at the Fermi level are averaged over about 0.1 eV, so beside a steep edge they take in its tail.", "The rest of the states lies in shells that aren't named, such as most elements' outer s, or in no orbital, as between the atoms. Most metals' empty p shells aren't projected on, so their neighbours' counts and shares take in part of that weight.", "The remaining notes are on the crystal's structure and ground state.", "r²SCAN puts the magnetic metals Cr, Fe and Co too low in energy beside many of their compounds, so one that has been made can seem unstable, most of all where that element is among its competing phases.", "r²SCAN can give a metal moments that are too large, or that the real one lacks, and can choose the wrong order."], "caution": "The crystal's structure or ground state is in some doubt; see the notes after the results.", "values": {"filled_shells": {"Ti 3d": {"electrons_per_atom": 2.8, "centre_eV": -1.2, "lower_mark_eV": -3.0, "upper_mark_eV": -0.2}, "Cr 3d": {"electrons_per_atom": 5.2, "centre_eV": -1.61, "lower_mark_eV": -3.1, "upper_mark_eV": -0.4}}, "states_at_the_fermi_level_per_eV_per_atom": 0.76, "mean_states_per_eV_per_atom_in_ranges_from_the_fermi_level": {"−1.5 to 0 eV": 1.67, "−0.3 to 0 eV": 1.29, "0 to 0.3 eV": 0.55, "0 to 1.5 eV": 1.02}, "shares_at_the_fermi_level_percent": {"Cr 3d": 47, "Ti 3d": 38, "the rest": 15}, "states_at_the_fermi_level_per_eV_per_atom_of_its_element": {"Ti 3d": 0.69, "Cr 3d": 0.61}}, "structure": {"cell": {"a": 4.89, "c": 7.999}, "sites": [["Ti", "1a", 0, 0, 0], ["Ti", "2d", "1/3", "2/3", 0.065], ["Ti", "2d", "1/3", "2/3", 0.439], ["Cr", "1b", 0, 0, 0.5], ["Cr", "6i", 0.1718, 0.8282, 0.7411]], "relaxed_in": "r²SCAN", "starting_structure": "a guess, made by putting other elements into another crystal's structure, and relaxing or resizing it with learned potentials"}, "ground_state": {"method": "r²SCAN", "program": "our DFT code", "energy_above_hull_meV_per_atom": 146, "magnetic_order": "antiferromagnetic"}, "notes_on_the_results": {"notes": ["Within 1.5 eV of the Fermi level the density of states, per eV and atom and averaged over about 0.1 eV, is highest (1.96) at −0.35 eV. It stays above half of that from −2.08 to −0.08 eV, which reaches beyond those 1.5 eV. Within 1.5 eV of the Fermi level it is lowest (0.52) at +0.65 eV.", "The remaining notes are on the crystal's structure and ground state.", "In its magnetic order, a distortion strains the crystal by up to 0.3%, which is averaged out in the structure that is given."]}, "run_times": {"this_property": ["Our DFT code, r²SCAN single point with density of states (12 atoms, 405 k-points, 2,304-point k-mesh for the density of states, spin-polarised): 4.0 min on 16 vCPUs (AMD EPYC)."]}}